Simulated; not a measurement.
{"material": "amorphous Ta₇₁Ti₁₇Ge₁₂ oxide", "nominal_atomic_percent": {"Ge": 3.58, "O": 70.19, "Ta": 21.16, "Ti": 5.07}, "how_its_cells_were_made": "The learned potential PET-MAD-S 1.6 cooled 6 melts of about 100 atoms (starting temperature 3900 to 4400 K) at 87 to 96 K/ps, with its pressure corrected to DFT's, to 45% of their starting temperature, and then to 300 K in a few ps. VASP, in r²SCAN+rVV10 without spin, then relaxed each glass's atoms and volume at 0 K. Springs kept the hot anions from pairing. So fast a quench leaves more disorder than a real glass has, and the composition may really crystallise or unmix.", "cell": "Number 3 of 6. One cell's values scatter about the glass's.", "atoms_in_the_cell": {"Ge": 4, "O": 68, "Ta": 20, "Ti": 5}, "structure": {"method": "A learned potential's quench, last relaxed in r²SCAN+rVV10 by our DFT code.", "cubic_cell_side_angstrom": 10.832, "positions_angstrom": {"Ge": [[4.55, 6.44, 1.42], [3.65, 7.36, 4.24], [5.71, 10.0, 4.61], [3.47, 9.73, 7.35]], "O": [[3.35, 6.68, 2.68], [9.67, 5.52, 1.76], [2.26, 8.25, 4.78], [7.12, 2.3, 3.87], [3.41, 8.55, 10.25], [3.67, 5.87, 0.04], [4.06, 2.05, 7.77], [8.89, 9.51, 1.19], [2.24, 4.32, 9.12], [4.8, 0.46, 3.83], [8.06, 4.61, 10.48], [9.84, 4.05, 7.46], [4.93, 3.27, 5.34], [1.47, 4.28, 0.96], [3.74, 7.99, 7.16], [5.84, 5.31, 1.73], [10.73, 10.13, 5.48], [8.1, 1.93, 0.81], [0.41, 9.51, 3.09], [1.25, 7.28, 0.45], [0.18, 6.94, 3.5], [6.72, 1.6, 7.06], [4.75, 10.13, 8.68], [9.05, 8.41, 4.84], [1.39, 4.69, 4.03], [10.82, 1.41, 1.58], [4.0, 6.05, 5.35], [6.86, 0.58, 9.44], [5.87, 7.11, 8.72], [7.17, 10.37, 5.77], [6.65, 7.16, 6.12], [10.7, 5.46, 9.62], [0.81, 10.04, 0.24], [7.78, 7.24, 0.26], [1.67, 6.95, 8.82], [8.56, 2.35, 8.69], [7.29, 3.98, 6.69], [2.06, 9.8, 8.43], [2.53, 10.61, 6.08], [0.97, 1.7, 7.35], [10.01, 3.29, 3.28], [4.0, 3.89, 3.18], [4.81, 4.93, 7.63], [9.18, 0.46, 3.18], [3.57, 10.13, 1.44], [1.91, 2.02, 4.64], [8.68, 6.63, 8.37], [6.47, 5.33, 4.28], [4.99, 10.16, 6.35], [2.69, 1.84, 1.89], [10.61, 2.88, 10.33], [5.58, 2.43, 1.65], [2.47, 3.86, 6.55], [2.16, 1.8, 9.93], [7.64, 9.24, 8.03], [5.97, 3.15, 9.31], [10.49, 8.51, 9.07], [4.68, 0.92, 10.77], [6.61, 9.14, 10.41], [7.21, 9.68, 3.52], [9.2, 1.26, 5.81], [7.67, 4.04, 2.31], [9.14, 5.56, 4.67], [5.29, 8.03, 1.26], [7.57, 7.22, 2.74], [6.06, 10.46, 1.49], [0.15, 7.25, 6.4], [5.06, 8.4, 4.21]], "Ta": [[2.39, 2.74, 8.16], [10.55, 6.89, 8.21], [5.04, 6.66, 7.0], [6.44, 10.64, 7.73], [8.56, 2.34, 2.61], [5.59, 3.24, 7.15], [6.39, 1.96, 10.61], [4.33, 0.91, 2.03], [1.52, 8.71, 9.89], [1.34, 2.42, 0.63], [0.39, 8.23, 4.75], [10.49, 10.36, 1.69], [7.75, 6.76, 4.58], [2.78, 3.69, 4.71], [9.46, 3.91, 9.38], [5.9, 3.82, 3.34], [7.14, 8.83, 1.58], [8.83, 10.43, 4.84], [4.78, 9.72, 10.74], [1.83, 5.68, 10.48]], "Ti": [[10.48, 5.14, 3.37], [7.95, 5.6, 1.18], [1.14, 0.78, 5.81], [8.62, 2.71, 6.93], [7.43, 7.77, 9.23]]}}, "density": {"method": "The volume that VASP's r²SCAN+rVV10 gave after the learned potential's quench.", "known_error": "It was 4% from the measured density (root mean square) in 45 oxide glasses and dense films.", "g_per_cm3": 6.84}, "thermal_conductivity": {"method": "Calculated by the harmonic theory of Allen and Feldman, in r²SCAN+rVV10 without spin, by our plane-wave PAW DFT code. That relaxed the cell's atoms again at its volume, to 0.003 eV/Å, and found its force constants by perturbation theory, at 500 eV and Γ. They were interpolated to 4×4×4 wavevectors, with the long-ranged forces of the Born charges. A mode's diffusivity sums its couplings to the others by the heat flux, and we gave that sum's delta function a Gaussian's standard deviation of 1.2 meV, which is four spacings of the lower half of the modes. The modes have Bose–Einstein statistics, and the structure is frozen at every temperature. Anharmonicity, the long free paths of sound waves, any electrons' heat and a film's interfaces are left out.", "known_error": "It usually reads low, and it failed its check on films. For about 55 bulk oxide glasses at room temperature, it gave a median 0.8 of the measured value, and 0.65 to 1.1 for eight in ten. About a quarter of those were measured as diffusivities, which we multiplied by our own heat capacities. For 19 oxide and nitride films the median was 0.8 too, but that range was 0.5 to 1.6, and it predicted the changes between one laboratory's films no better than assuming none. In–Zn and In–Ga–Zn oxides read 0.45 to 0.75, and no oxide of Hf or Zr could be checked. Other temperatures are nearly unchecked, and the cold values can be much lower still, as Si₃N₄'s was at 100 K.", "at_300_k_w_per_m_k": 0.69, "along_x_y_and_z_at_300_k_w_per_m_k": [0.711, 0.695, 0.665], "by_temperature_w_per_m_k": {"100 K": 0.351, "150 K": 0.476, "200 K": 0.569, "250 K": 0.638, "300 K": 0.69, "400 K": 0.76, "500 K": 0.801, "600 K": 0.827}}, "dielectric_response": {"method": "Perturbation theory in r²SCAN+rVV10 by our DFT code, on a shifted 2×2×2 mesh, with the ions' part from the harmonic modes at Γ. One soft mode can dominate that part in a cell.", "known_error": "These weren't themselves checked against measurements. In 356 oxide cells both constants were a median 2% above those of a method in VASP, whose static constant erred by about 25% against measured oxides. That one was 1.6 to 1.8 times too high for five of nine films with much La or Zr, and only 0.4 to 0.6 of the four highest measured constants, those of Nb₂O₅, SrTa₂O₆, LaLuO₃ and a bismuth borate.", "electronic_dielectric_constant": 4.36, "static_dielectric_constant": 18.3, "mean_born_charges_e": {"Ge": 4.09, "O": -2.41, "Ta": 6.1, "Ti": 5.13}}, "run_times": ["r²SCAN+rVV10 relaxation, perturbation theory with a field and Allen–Feldman sums in our DFT code (97 atoms): 536 s on 16 vCPUs (AMD EPYC)."]}